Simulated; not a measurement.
{"formula": "MgSO4·H2O", "space_group": "C2/c", "property": "point defect", "of": {"defect": "C on O's site", "site": ["O", "8f", 0.0259, 0.3037, 0.1013]}, "method": {"name": "r²SCAN supercell at one k-point, searched from several starting structures in PBEsol, relaxed in VASP, given its energies by single points in our DFT code, corrected for its size, and set against HSE06's band edges", "program": "VASP 6.6.1 for the supercells' structures, with our DFT code for their energies, our DFT code for the band edges and the permittivity, and pydefect 0.10.1 for the correction", "known_error": "Twenty-four acceptors' levels were 0.26 eV from measured ones on average, and mostly too deep; formation energies were 0.5 eV off for Schottky and Frenkel pairs, nearly all in halides, and a like calculation of neutral oxygen vacancies was 0.8 eV off. All those tests but the oxygen vacancies' had VASP's energies for the supercells, and not our DFT code's. The cells weren't relaxed again in our DFT code, which would usually change the energies only slightly. A capture's relaxation and emission peak are more sensitive to that."}, "notes": ["The remaining notes are on the crystal's structure and ground state.", "The gap in r²SCAN is typically 20 to 30% too narrow, by our tests."], "caution": "Some of these results are doubtful; see the notes after them.", "structure": {"cell": {"a": 6.783, "b": 7.775, "c": 7.507, "beta": 116.09}, "sites": [["Mg", "4c", 0.25, 0.25, 0], ["H", "8f", 0.0875, 0.0439, 0.7057], ["S", "4e", 0, 0.4113, 0.25], ["O", "4e", 0, 0.8812, 0.25], ["O", "8f", 0.0259, 0.3037, 0.1013], ["O", "8f", 0.1972, 0.477, 0.8466]], "relaxed_in": "r²SCAN", "starting_structure": "a measured one from the Crystallography Open Database"}, "values": {"host_band_gap_eV": 7.67, "stable_charges": [2, 1, 0, -1, -2], "transition_levels": [{"charges": "+2/+1", "above_valence_band_eV": 1.81, "below_conduction_band_eV": 5.86}, {"charges": "+1/0", "above_valence_band_eV": 2.97, "below_conduction_band_eV": 4.7}, {"charges": "0/-1", "above_valence_band_eV": 3.8, "below_conduction_band_eV": 3.87}, {"charges": "-1/-2", "above_valence_band_eV": 5.43, "below_conduction_band_eV": 2.24}], "formation_energy_with_fermi_level_at_valence_band_top_eV": {"+2": null, "+1": 2.21, "0": 5.18, "-1": 8.98, "-2": 14.41}, "formation_energy_with_fermi_level_in_mid_gap_eV": 5.15, "growth_for_these_energies": {"favours_the_defect": "most", "chemical_potentials_from_elements_at_0_K_eV": {"C": -0.2, "O": -1.95}, "in_equilibrium_with": ["H₂ gas at 1000 K and 1 bar", "elemental S", "solid CO₂ from the Materials Project", "solid MgCO₃ from the Materials Project"]}, "unpaired_electrons": {"+2": null, "+1": 1, "0": 0, "-1": 1, "-2": 0}, "capture_of_a_carrier": {"charge_before": 0, "captures": "electron", "zero_phonon_line_eV": 3.87, "relaxation_energy_eV": null, "mean_phonon_energy_meV": null, "huang_rhys_factor": null, "classical_barrier_to_nonradiative_capture_eV": null, "emission_peak_if_radiative_eV": null, "emission_width_at_300_K_eV": null}}, "ground_state": {"method": "r²SCAN", "program": "our DFT code", "energy_above_hull_meV_per_atom": 0, "magnetic_order": "none"}, "notes_on_the_results": {"notes": ["Charges from +2 to −2 were calculated, in a supercell of 90 atoms whose images lie 10.3 Å apart. There, at one mean-value k-point, away from Γ, VASP relaxed 21 defect structures with PBEsol, and then, with r²SCAN, the best at each charge that the defect held. A relaxation stops, often at its first step in the second functional, once it is predicted to gain under 4 meV more in the first or 8 meV in the second, and that gain is counted. One that runs out of steps may have up to 50 meV left. The size correction (after Kumagai and Oba) uses a static permittivity of 4.5 to 7.8 by axis. Of three sites it is on the one that is lowest at a charge of −2, by 0.23 and 2.27 eV in PBEsol. Its other charges were started only there, and on another site its levels may differ.", "Aligned by the mean electrostatic potential, HSE06's valence-band top lies 0.86 eV below r²SCAN's, and its conduction-band bottom 0.39 eV above r²SCAN's, whose gap is 6.43 eV with the supercell's settings. Unless it is said below, a deep level stays put while those edges move, so its depth changes by that edge's shift.", "The formation energies and levels are from single points in our DFT code with r²SCAN, at the same k-point, on the structures that VASP relaxed: the perfect cell's and the defect's at charges of +2, +1, 0, −1 and −2. The elements' energies are our DFT code's too, as the chemical potentials are. The structures, the spins, the orbitals that decide which states count and the relaxation that follows a capture are VASP's. So are r²SCAN's own gap and band edges above, and the energy by which the perfect crystal traps a carrier, which therefore compares only roughly with the energies here.", "At a charge of −2, it has 1 H at 1.08 Å, 1 S at 1.55 Å and 1 Mg at 2.10 Å, where O had 1 S at 1.47 Å and 1 Mg at 2.02 Å, and one H atom has moved 2.0 Å towards the defect's site. At a charge of −1, with one unpaired electron and 73% of the atoms' spin on one C, it has 1 H at 1.09 Å, 1 S at 1.65 Å and 1 Mg at 2.15 Å, where O had 1 S at 1.47 Å and 1 Mg at 2.02 Å, and one H atom has moved 2.2 Å towards the defect's site. At a charge of 0, it has 1 O at 1.24 Å, where O had 1 S at 1.47 Å and 1 Mg at 2.02 Å (of which 1 Mg is now 2.24 Å away and 1 S is now 1.84 Å away), and lies 1.1 Å off the site, and one S atom has moved 0.9 Å off its site. At a charge of +1, with one unpaired electron and 92% of the atoms' spin on one S, one C and three O, it has 1 O at 1.17 Å, where O had 1 S at 1.47 Å and 1 Mg at 2.02 Å (of which 1 Mg is now 2.35 Å away and 1 S is now 2.14 Å away), and lies 1.4 Å off the site, and one S atom has moved 1.1 Å off its site. At a charge of +2, it has 1 O at 1.14 Å, where O had 1 S at 1.47 Å and 1 Mg at 2.02 Å (of which 1 Mg is now 2.41 Å away and 1 S is now 2.59 Å away), and lies 1.5 Å off the site, and one S atom has moved 1.4 Å off its site.", "At a charge of 0 the defect can capture an electron from the conduction-band bottom, which frees 3.87 eV. The energy that the atoms then give to phonons is too sensitive to the small forces that were left on the initial structure, so it isn't given, and nor is what follows from it. Any error in HSE06's gap passes into these energies. The electron is taken from its band's edge, though by this method it first traps itself in this crystal, by 1.96 eV, which would lower the zero-phonon line by as much.", "H₂ and O₂ are taken as no richer than at 1000 K and 1 bar, and all else is at 0 K. With the Fermi level less than 0.47 eV below the conduction-band bottom its energy is below zero, so it would form until it had pushed the Fermi level back.", "Only the nearest neighbours are listed, so longer bonds may be left out. HSE06 often makes so wide a gap too narrow, by a few tenths of an eV or, in the widest, by over 2 eV, so levels may lie further from one edge or both than is given, and one just inside the true gap may be missed. The edges' error also passes into the formation energies of charged states, and of those with a shallow or localised carrier.", "With two or more holes, this defect may have a lower structure than the search found, since the atoms around it can then bond or move in more ways than were tried. So the values that this is likeliest to change aren't given, and the others are for the structures that were found."]}, "run_times": {"this_property": ["Our DFT code, r²SCAN single point (18 atoms, 63 k-points): 14 s on 4 vCPUs (Intel Xeon).", "Our DFT code, HSE06 single point (18 atoms, 30 k-points): 28 s on 16 vCPUs (Intel Xeon).", "Our DFT code, r²SCAN single point with band energies (18 atoms, 135 k-points, bands at 4 k-points): 21 s on 4 vCPUs (Intel Xeon).", "Our DFT code, r²SCAN DFPT Γ-point phonons, permittivity and Born charges with their ground state (18 atoms, 63 k-points, further k-points of its own for the field's response): 24 s on 16 vCPUs (AMD EPYC).", "pydefect, finite-size charge corrections, 21 runs: 2 to 5 s each on 4 vCPUs (AMD EPYC), summing to 47 s.", "Our DFT code, r²SCAN single point, 6 runs (90 atoms, 1 k-point): from 21 s (charged cell) to 1.8 min (spin-polarised, charged cell) on 4 vCPUs (Intel Xeon), summing to 5.5 min.", "Its runs, timed or not, include those on the perfect crystal, and any on an element, but not those behind its hull of competing phases."]}}